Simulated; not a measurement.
{"formula": "Y2IrAu", "space_group": "P4/mmm", "property": "Mössbauer parameters", "of": {"nucleus": "193Ir"}, "method": {"name": "r²SCAN", "program": "dft", "known_error": "These runs use's own PAW data, which differ from the ground state's."}, "notes": ["Spin–orbit coupling is left out, which can move the gradients at and beside Ir and Au. In our tests it moved some heavy elements' by next to nothing, and Bi's in Bi₂Se₃ by over half."], "caution": "The crystal's structure or ground state is in some doubt; see the notes after the results.", "structure": {"cell": {"a": 3.472, "c": 7.135}, "sites": [["Y", "2g", 0, 0, 0.2347], ["Ir", "1c", 0.5, 0.5, 0], ["Au", "1d", 0.5, 0.5, 0.5]], "relaxed_in": "r²SCAN", "starting_structure": "a calculated one from the Alexandria database"}, "values": {"sites": {"Ir": {"isomer_shift_mm_per_s": 1.63, "quadrupole_splitting_mm_per_s": 0.48, "Vzz_1e21_V_per_m2": 3.11, "asymmetry": 0, "Vzz_axis": "along c"}}}, "ground_state": {"method": "r²SCAN", "program": "dft", "energy_above_hull_meV_per_atom": 13, "magnetic_order": "none"}, "notes_on_the_results": {"notes": ["The parameters are for atoms at rest. Velocities are for the γ ray of 73 keV. The splitting has the sign of eQVzz, for the ground level's tabulated quadrupole moment Q of +751 mb (Stone, IAEA, INDC(NDS)-0833, 2021).", "At Ir, a coarser mesh of k-points changes the quadrupole splitting by 0.04 mm/s.", "By Löwdin's projections in the DFT code, Ir's d orbitals hold 8.17 electrons, and dxy + dx²−y² − (dxz + dyz)/2 − dz² is −0.03, with z along the axis of Vzz. These counts move charge from anions to cations, so they compare only between sites with like neighbours, and to about 0.03 electron. A positive imbalance makes Vzz more positive, but uneven p orbitals, which aren't counted, often outweigh it.", "The isomer shift is against Ir metal, from the density at the nucleus by a straight line that is fitted to the measured shifts of 7 sites. So few sites make the known error itself unsure, and five of them are complex ions, which we calculated in salts of our own choice.", "The remaining notes are on the crystal's structure and ground state.", "Learned potentials relaxed some other structures of this formula and put them higher, and DFT didn't calculate them, so one may still be lower."]}, "run_times": {"this_property": ["r²SCAN single point with electric field gradients (4 atoms, 11,264 k-points): 1.8 min on 4 vCPUs (Intel Xeon).", "r²SCAN single point with electric field gradients on a coarser k-mesh as a check (4 atoms, 4,536 k-points): 20 s on 4 vCPUs (Intel Xeon).", "r²SCAN single point (4 atoms, 2,352 k-points): 21 s on 4 vCPUs (Intel Xeon).", "Together these used 9.8 vCPU-minutes."]}}